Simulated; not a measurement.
{"formula": "Sr3CaO4", "space_group": "Cmmm", "property": "point defect", "of": {"defect": "Ca on Sr's site", "site": ["Sr", "4f", 0.25, 0.25, 0.5]}, "method": {"name": "DD-RSH-CAM supercell at one k-point, with the atoms held where r²SCAN left them after a search in PBEsol, and corrected for its size", "program": "VASP 6.6.1, with our DFT code for the band gap and the permittivities, and pydefect 0.10.1 for the correction"}, "notes": ["An electron that might trap itself beside it wasn't sought. This Ca has no valence electron left to give once the defect's charge is 0, so at +2 the further holes are on the host's atoms. Only the nearest neighbours are listed, so longer bonds may be left out.", "In our tests on nine oxides of Zn, Cd or main-group metals, DD-RSH-CAM's gap was always wider than the measured one, by 0.7 eV on average. So this gap may be too wide, and levels may lie nearer one edge or both than is given.", "The remaining notes are on the crystal's structure and ground state.", "The gap in r²SCAN is typically 20 to 30% too narrow, by our tests."], "caution": "Some of these results are doubtful; see the notes after them.", "structure": {"cell": {"a": 7.181, "b": 10.146, "c": 3.587}, "sites": [["Sr", "2a", 0, 0, 0], ["Sr", "4f", 0.25, 0.25, 0.5], ["Ca", "2b", 0.5, 0, 0], ["O", "4h", 0.2589, 0, 0.5], ["O", "4i", 0, 0.2551, 0]], "relaxed_in": "r²SCAN", "starting_structure": "a calculated one from the Alexandria database"}, "values": {"host_band_gap_eV": 6.43, "stable_charges": null, "transition_levels": [{"charges": "+2/+1", "above_valence_band_eV": null, "below_conduction_band_eV": null}, {"charges": "+1/0", "above_valence_band_eV": null, "below_conduction_band_eV": null}]}, "ground_state": {"method": "r²SCAN", "program": "our DFT code", "energy_above_hull_meV_per_atom": 27, "magnetic_order": "none"}, "notes_on_the_results": {"notes": ["Charges from +2 to −2 were calculated, in a supercell of 48 atoms whose images lie 9.5 Å apart. There, at one mean-value k-point, away from Γ, VASP relaxed 17 defect structures with PBEsol, and then, with r²SCAN, the best at each charge that the defect held. A relaxation stops, often at its first step in the second functional, once it is predicted to gain under 4 meV more in the first or 8 meV in the second, and that gain is counted. One that runs out of steps may have up to 50 meV left. The size correction (after Kumagai and Oba) uses a static permittivity of 17.9 to 18.6 by axis. Of two sites it is on the one that is lowest at a charge of 0, by 0.15 eV in PBEsol. Its other charges were started only there, and on another site its levels may differ.", "VASP then ran DD-RSH-CAM on three of the defect's structures and on the perfect cell, with the atoms held. Those are the states that were stable in r²SCAN or might become so, and the hybrid hasn't tested any other charge. The valence-band top is the perfect cell's highest level, moved by r²SCAN's step from its k-point to the true top, and the gap of 6.4 eV is DD-RSH-CAM's by our DFT code. DD-RSH-CAM's share of exact exchange falls from 100% at short range to 28% at long range, which is the inverse of the crystal's electronic permittivity, and is half way between at 0.3 Å.", "The study in r²SCAN has these doubts. A hole traps itself beside it by 0.40 eV, and in the perfect crystal by 0.36 eV, so the defect hardly binds it, and the energy and levels at a charge of +1 aren't counted. The hybrid ran only on its structures, so a level beside a charge of +1 isn't settled here either.", "As the Fermi level rises through the gap, the defect's charge seems to go from +2 to +1, then 0. (+2/+1) isn't settled, and came out 0.90 eV above the valence-band top and 5.53 eV below the conduction-band bottom. (+1/0) isn't settled, and came out 1.24 eV above the valence-band top and 5.19 eV below the conduction-band bottom. No negative state was found to be stable in the gap.", "Counting from the valence-band top, the study from r²SCAN's energies, in HSE06's gap of 4.8 eV, has (+1/0) at 0.40 eV. That puts (+1/0) 4.41 eV below HSE06's conduction-band bottom. That study's energy at a charge of +1 isn't plain r²SCAN's, whose self-interaction tends to spread a carrier. The trapped hole's energy is taken from its orbital, as calculated in the same structure without that carrier. Not all of that study's levels are settled.", "At a charge of 0, it has 6 O at 2.47 Å, where Sr had 6 O at 2.54 Å. At a charge of +1, with one unpaired electron and 87% of the atoms' spin on one O, it has 6 O at 2.37 to 2.53 Å, where Sr had 6 O at 2.54 Å. At a charge of +2, it has 6 O at 2.28 to 2.57 Å, where Sr had 6 O at 2.54 Å, and lies 0.4 Å off the site, and 2 O atoms have moved 0.9 to 1.1 Å off their sites, and two O have formed a bond of 1.55 Å.", "At a charge of +2, DD-RSH-CAM leaves a force of 1.1 eV/Å, net of any in the perfect cell, on an atom, so that state might gain up to some tenths of an eV by relaxing. With self-interaction taken out, the study in r²SCAN traps a hole 0.40 eV from the valence-band top, at a charge of +1. Methods can differ by half an eV or more on such a carrier, even on one structure."], "on_the_method": {"known_error": "This sort of defect wasn't checked systematically, but donors' levels deeper than 0.1 eV were 0.4 eV from measured ones on average, and anion vacancies' 0.2 eV."}}, "run_times": {"this_property": ["Our DFT code, r²SCAN DFPT permittivity and Born charges with their ground state (8 atoms, 80 k-points, further k-points of its own for the field's response): 17 s on 4 vCPUs (AMD EPYC).", "Our DFT code, RPA@r²SCAN dielectric matrix at one q-point with its ground state (8 atoms, 9 k-points, 1,173 empty bands, 150 eV screening cutoff): 17 s on 16 vCPUs (AMD EPYC).", "Our DFT code, DD-RSH-CAM single point (8 atoms, 54 k-points): 18 s on 16 vCPUs (AMD EPYC).", "Our DFT code, DD-RSH-CAM's screened stand-in single point with band energies, 2 runs (8 atoms, 54 k-points, bands at 1 k-point): 23 to 26 s each on 16 vCPUs (AMD EPYC).", "Our DFT code, r²SCAN single point (8 atoms, 80 k-points): 5 s on 4 vCPUs (AMD EPYC).", "Our DFT code, HSE06 single point with band energies, 2 runs (8 atoms, 54 k-points, bands at 1 k-point): 17 to 18 s each on 16 vCPUs (AMD EPYC).", "Our DFT code, r²SCAN single point with band energies (8 atoms, 128 k-points, bands at 4 k-points): 6 s on 4 vCPUs (AMD EPYC).", "Our DFT code, r²SCAN DFPT Γ-point phonons, permittivity and Born charges with their ground state (8 atoms, 80 k-points, further k-points of its own for the field's response): 9 s on 16 vCPUs (AMD EPYC).", "pydefect, finite-size charge corrections, 17 runs: 2 to 4 s each on 4 vCPUs, summing to 37 s.", "Its runs, timed or not, include those on the perfect crystal, and the semilocal search for the defect's structures."]}}